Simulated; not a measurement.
{"formula": "Sr2MnO4", "space_group": "I4/mmm", "property": "relaxed structure and formation energy", "method": {"name": "r²SCAN+U (U = 1.7 eV on Mn)", "program": "dft", "known_error": "On oxides and halides with a U in our tests, it missed measured formation enthalpies by 0.03 eV per atom and volumes by 1% on average. Its competing phases and elements may have used any of our builds. Put on one zero, their energies agreed within 0.13 meV per atom in nine of ten, but about one magnetic run in fifty ended in another state."}, "notes": ["A learned potential took the relaxation's first steps, and DFT finished it. No distortion of lower symmetry was looked for, except any that an order of spins or orbitals brings, so the crystal may be unstable against one.", "The hull is built from a list of measured and predicted phases of these elements, in the same method. Most of those were relaxed by a learned potential and then loosely by DFT, which in a few left the potential's cell as it was.", "The energies of the metals with a U, and of O₂, F₂ and Cl₂, each have a shift that is fitted to measured formation enthalpies.", "A label such as O1 counts that element's sites, in the structure's order.", "The formation energy is relative to fcc Sr (ferromagnetic in r²SCAN, unlike the real metal; the moments lower that metal by about 8 meV per Sr atom), Mn's fitted energy and O₂'s fitted energy.", "Our list of phases has no other structure of this formula, so none was compared.", "Its gap is called direct or indirect in the zone of the magnetic cell, which is twice as large as the crystal's primitive cell and folds its bands.", "In our tests on oxides, the gap in r²SCAN with a U missed measured ones by 0.5 eV on average, and was about as often too wide as too narrow.", "r²SCAN+U can choose the wrong magnetic order, or give one to a crystal that really has none."], "values": {"formation_energy_eV_per_atom": -2.74, "energy_above_hull_meV_per_atom": 0, "band_gap_eV": 1.22, "gap_is_direct": true, "least_direct_gap_eV": 1.22, "density_g_per_cm3": 5.45, "volume_Å3_per_atom": 12.81, "magnetic_order": "antiferromagnetic", "kind_of_order_is_decided_in_this_method": true, "net_moment_μB_per_formula_unit": 0.0, "dimensions_of_bonding": 3, "is_polar": false, "nearest_neighbours_Å": {"Mn–O": 1.89, "Sr–O": 2.5}, "neighbours": {"Sr": "9 O (1 at 2.50, 4 at 2.62 and 4 at 2.68 Å)", "Mn": "6 O (4 at 1.89 and 2 at 1.94 Å) [MnO₆ octahedron]", "O1": "2 Mn at 1.89 Å (180° apart) and 4 Sr at 2.62 Å", "O2": "1 Mn at 1.94 Å and 5 Sr (1 at 2.50 and 4 at 2.68 Å)"}, "shortest_distances_of_other_pairs_Å": {"Sr–Mn": 3.23, "Sr–Sr": 3.61, "Mn–Mn": 3.79}, "lowest_mixture_of_other_formulas": [{"formula": "Sr7Mn4O15", "space_group": "P2_1/c", "share_of_atoms": 0.929, "formation_energy_eV_per_atom": -2.709, "structure_is_from": "the Materials Project"}, {"formula": "SrO", "space_group": "Fm-3m", "share_of_atoms": 0.071, "formation_energy_eV_per_atom": -3.05, "structure_is_from": "the Materials Project"}], "energy_above_that_mixture_meV_per_atom": -6}, "measured": ["Measured at an unlisted temperature: a = 3.787 Å and c = 12.496 Å (Bouloux et al., Journal of Solid State Chemistry, 1981; COD 1008125). The relaxed volume is 0.1% larger. In the measured cell, the relaxed fractional coordinates put every atom within 0.02 Å of its measured place.", "Measured: volume 12.80 Å³/atom (diffraction)."], "structure": {"cell": {"a": 3.789, "c": 12.494}, "sites": [["Sr", "4e", 0, 0, 0.3557], ["Mn", "2a", 0, 0, 0], ["O", "4c", 0, 0.5, 0], ["O", "4e", 0, 0, 0.1554]], "relaxed_in": "r²SCAN+U (U = 1.7 eV on Mn)", "before_relaxation": {"source": "a measured one from the Crystallography Open Database", "space_group": "I4/mmm", "cell": {"a": 3.787, "c": 12.496}, "sites": [["Sr", "4e", 0, 0, 0.356], ["Mn", "2a", 0, 0, 0], ["O", "4c", 0, 0.5, 0], ["O", "4e", 0, 0, 0.157]]}}, "notes_on_the_results": {"notes": ["Through its 9 O, Sr shares faces with 5 Sr and 4 Mn, edges with 4 Sr, and corners with 8 Sr and 1 Mn. Through its 6 O, Mn shares faces with 8 Sr, and corners with 2 Sr and 4 Mn (Mn–O–Mn 180°).", "The relaxed crystal is itself among the listed phases, one from the Materials Project, and the Materials Project or the COD lists a sample in its space group.", "Occupations of the d shells' natural orbitals, out of 1 for each spin, with U = 1.7 eV on Mn: Mn, majority 0.99 × 3, 0.51, 0.43 and minority 0.33, 0.29, 0.16, 0.15 × 2."]}, "run_times": {"relaxation_and_ground_state": ["r²SCAN+U single point, 17 runs (spin-polarised): from 6 s (7 atoms, 100 k-points) to 20 s (14 atoms, 200 k-points) on 4 vCPUs, summing to 3.5 min.", "r²SCAN+U single point, 2 runs (14 atoms, 144 k-points, spin-polarised, light settings): 7 to 9 s each on 16 vCPUs (AMD EPYC).", "r²SCAN+U search for the lowest filling of the orbitals (7 atoms, 32 k-points, spin-polarised, light settings): 4 s on 4 vCPUs (AMD EPYC 9R45).", "r²SCAN+U relaxation, 2 runs (spin-polarised, 6 steps): 12 s (7 atoms, 400 k-points) and 25 s (14 atoms, 75 k-points) on 4 vCPUs.", "r²SCAN+U single point (7 atoms, 243 k-points, light settings): 4 s on 4 vCPUs (AMD EPYC).", "r²SCAN+U single point with band energies (14 atoms, 200 k-points, bands at 62 k-points, spin-polarised): 12 s on 16 vCPUs (AMD EPYC).", "r²SCAN+U single point with band energies (14 atoms, 200 k-points, bands at 8 k-points, spin-polarised): 21 s on 4 vCPUs (Intel Xeon 6975P-C).", "Together these used 26 vCPU-minutes."]}}